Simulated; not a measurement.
{"formula": "PrFe4As12", "space_group": "Im-3", "property": "magnetic ground state among collinear orders", "method": {"name": "r²SCAN", "program": "our DFT code", "known_error": "On metals of V to Ni other than oxides and halides in our tests, it told rightly whether a magnet has a net moment or is an antiferromagnet in 82 of 96, made strong magnets' net moments 14% too large on average, and gave moments to 13 of 22 that have no magnetic order. Its competing phases and elements may have used any of our builds. Put on one zero, their energies agreed within 0.13 meV per atom in nine of ten, but about one magnetic run in fifty ended in another state."}, "notes": ["The moments are spins alone, and a site's is that within a sphere whose radius is about 0.4 of its atom's shortest bond.", "Moments that are too large can reverse the polarisation's sign, as they do in iron.", "Pr is calculated as trivalent, with its 4f electrons held in the core, so their moment and levels are left out. Its PAW file is pslibrary's, regenerated with an added f projector that was set by agreement with VASP.", "In our tests r²SCAN made most magnetic metals' net moments too large, a few by over half. A weak moment can be several times too large, and even a large one may not be real."], "caution": "Some of these results are doubtful; see the notes after them.", "values": {"magnetic_order_without_4f_moments": "ferromagnetic", "kind_of_order_is_decided_in_this_method": false, "net_moment_without_4f_moments_μB_per_formula_unit": 0.95, "magnetisation_without_4f_moments_T": 0.039, "site_moments_without_4f_moments_μB": {"Pr": -0.08, "Fe": 0.38}, "spin_polarisation_at_fermi_level_percent_without_4f_moments": -96, "list_of_orders": [{"order": "parallel spins", "energy_meV_per_magnetic_atom": 0}, {"order": "spins opposed in half of the Fe–Fe pairs at 7.19 Å (0.9 μB on only 1/4 of the Fe)", "energy_meV_per_magnetic_atom": 5.0}, {"order": "spins opposed in all of the Fe–Fe pairs at 4.15 Å and all at 7.19 Å (0.5 μB on Fe)", "energy_meV_per_magnetic_atom": 5.6}, {"order": "spins opposed in all of the Fe–Fe pairs at 4.15 Å and half at 7.19 Å (0.7 μB on only half of the Fe)", "energy_meV_per_magnetic_atom": 6.6}]}, "structure": {"cell": {"a": 8.305}, "sites": [["Pr", "2a", 0, 0, 0], ["Fe", "8c", 0.25, 0.25, 0.25], ["As", "24g", 0, 0.155, 0.344]], "relaxed_in": "r²SCAN", "starting_structure": "a calculated one from the Materials Project"}, "measured": ["The measured magnetic order is ferromagnetic, at 2 K, by magnetisation, on a single crystal (Sayles et al., Physical Review B, 2008). The calculation holds the 4f electrons of Pr in the core, and so leaves out their moments.", "The measured net moment is 2.3 μB per formula unit, in a field of 5.5 T, at 2 K, by magnetisation, on a single crystal (Sayles et al., Physical Review B, 2008). The calculation holds the 4f electrons of Pr in the core, and so leaves out their moments.", "A real order can be non-collinear, or repeat over a longer distance than any of the few arrangements that are calculated.", "A measured moment includes the orbital part, which a calculation without spin–orbit coupling leaves out."], "ground_state": {"method": "r²SCAN", "program": "our DFT code", "energy_above_hull_meV_per_atom": 0}, "notes_on_the_results": {"notes": ["By their coarse meshes of k-points, the list's energies can be several meV off.", "The polarisation is averaged over about 0.1 eV, and is negative since it favours the minority spin.", "The magnetic order is undecided, since the lowest states are too close to rank with confidence. One of them has opposed spins and no net moment, and the values are for another. DFT often gives a metal weak moments, outside its 4f shells, that the real one lacks, so this one's may not be real. In the real crystal, ordered 4f spins can induce such weak moments, and set their order.", "This is the lowest state found from 11 collinear starts. The list's distances and energies, per Fe, are from rougher runs with fewer k-points, on the structure relaxed from parallel spins. With the two compared states relaxed and with the full k-points, the best other state lies 0.9 meV per Fe higher. The list leaves out further states, from +6.7 up."]}}